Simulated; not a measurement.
{"formula": "Ba4Pd2Al3", "space_group": "C2/m", "property": "magnetic ground state among collinear orders", "method": {"name": "r²SCAN", "program": "dft", "known_error": "On metals with no moment on V to Ni or in an f shell in our tests, it told rightly whether a magnet has a net moment or is an antiferromagnet in 4 of 7, gave moments to 7 of 18 that have no magnetic order, and made weak magnets' moments several times too large. Its competing phases and elements may have used any of our builds. Put on one zero, their energies agreed within 0.13 meV per atom in nine of ten, but about one magnetic run in fifty ended in another state."}, "notes": ["The moments are spins alone, and a site's is that within a sphere whose radius is about 0.4 of its atom's shortest bond.", "A label such as Ba1 counts that element's sites, in the structure's order."], "caution": "Some of these results are doubtful; see the notes after them.", "values": {"magnetic_order": "antiferromagnetic", "kind_of_order_is_decided_in_this_method": true, "net_moment_μB_per_formula_unit": 0.0, "site_moments_μB": {"Ba1": [0.05, -0.05]}, "list_of_orders": [{"order": "the ground state's order", "energy_meV_per_magnetic_atom": -10.6}, {"order": "no moments", "energy_meV_per_magnetic_atom": 0}]}, "structure": {"cell": {"a": 17.742, "b": 4.178, "c": 8.069, "beta": 108.85}, "sites": [["Ba", "4i", 0.2356, 0, 0.1967], ["Ba", "4i", 0.4199, 0, 0.5983], ["Pd", "4i", 0.4219, 0, 0.0458], ["Al", "2a", 0, 0, 0], ["Al", "4i", 0.0929, 0, 0.7865]], "relaxed_in": "r²SCAN", "starting_structure": "a calculated one from the Alexandria database"}, "ground_state": {"method": "r²SCAN", "program": "dft", "energy_above_hull_meV_per_atom": 56}, "notes_on_the_results": {"notes": ["By their coarse meshes of k-points, the list's energies can be several meV off.", "Spins are parallel out to 4.18 Å, and opposed in all of the Ba1–Ba1 pairs at 5.19 Å and in none at 7.12 Å. The spins form (001) layers 3.0 to 4.6 Å apart, two up and two down. Only some starts reach its moments, and DFT often gives such a metal moments that the real one lacks, so this one's may not be real.", "This is the lowest state found from seven collinear starts. The list's distances and energies, per magnetic atom, are from rougher runs with fewer k-points, on the structure relaxed from parallel spins. With the two compared states relaxed and with the full k-points, this state lies 11.9 meV per magnetic atom below the state without moments. The atoms that count as magnetic here are half of the Ba."]}}